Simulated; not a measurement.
{"formula": "ScNiRu2C", "space_group": "P4/mmm", "property": "orbital make-up of the electronic states", "method": {"name": "r²SCAN, with Löwdin's projections of the states", "program": "our DFT code", "known_error": "In our tests on 61 crystals, our DFT code and VASP agreed within 0.05 eV on a centre and 1 point on a share nine times in ten, but another choice of orbitals often changes a share by 10 to 60% of itself, and typically moves a centre by 0.1 eV, or by 0.3 for an early metal's d and 0.7 for a metal's p."}, "notes": ["Our DFT code projects the states on free atoms' orbitals, made orthogonal by Löwdin's method, and our own script averages over energy, so counts and shares are approximate.", "A shell's centre is the mean energy of the middle 80% of its filled states, over all its element's atoms, and its marks are the means around their 10% and 90% points. Its count includes its share of the bonds, so a formally empty shell has one too.", "Energies are from the Fermi level, and states are counted down to −12 eV, or −17 for Sc 3d and C 2p. A shell may have gaps between its marks, so its centre is a mean and needn't be a level. Weight in a distant band can pull a mark far out, and the centre too.", "Densities of states are of both spins, and are converged to about 5%, except beside narrow peaks and in dips. Those at the Fermi level are averaged over about 0.1 eV, so beside a steep edge they take in its tail.", "The rest of the states lies in shells that aren't named, such as most elements' outer s, or in no orbital, as between the atoms. Most metals' empty p shells aren't projected on, so their neighbours' counts and shares take in part of that weight.", "The d shell of Sc is wide enough to take in part of the neighbours' states, so its weight in the filled states and at the Fermi level can be too high."], "caution": "The crystal's structure or ground state is in some doubt; see the notes after the results.", "values": {"filled_shells": {"Sc 3d": {"electrons_per_atom": 1.8, "centre_eV": -2.51, "lower_mark_eV": -4.6, "upper_mark_eV": -0.9}, "Ni 3d": {"electrons_per_atom": 8.7, "centre_eV": -2.45, "lower_mark_eV": -4.5, "upper_mark_eV": -1.0}, "Ru 4d": {"electrons_per_atom": 7.2, "centre_eV": -2.64, "lower_mark_eV": -5.5, "upper_mark_eV": -0.8}, "C 2p": {"electrons_per_atom": 3.3, "centre_eV": -5.8, "lower_mark_eV": -7.4, "upper_mark_eV": -2.8}}, "states_at_the_fermi_level_per_eV_per_atom": 0.25, "mean_states_per_eV_per_atom_in_ranges_from_the_fermi_level": {"−1.5 to 0 eV": 0.91, "−0.3 to 0 eV": 0.31, "0 to 0.3 eV": 0.41, "0 to 1.5 eV": 0.37}, "shares_at_the_fermi_level_percent": {"Ru 4d": 63, "Ni 3d": 23, "C 2p": 5, "Sc 3d": 3, "the rest": 7}, "states_at_the_fermi_level_per_eV_per_atom_of_its_element": {"Sc 3d": 0.034, "Ni 3d": 0.29, "Ru 4d": 0.4, "C 2p": 0.065}}, "structure": {"cell": {"a": 4.085, "c": 3.791}, "sites": [["Sc", "1a", 0, 0, 0], ["Ni", "1c", 0.5, 0.5, 0], ["Ru", "2e", 0, 0.5, 0.5], ["C", "1d", 0.5, 0.5, 0.5]], "relaxed_in": "r²SCAN", "starting_structure": "a calculated one from the Alexandria database"}, "ground_state": {"method": "r²SCAN", "program": "our DFT code", "energy_above_hull_meV_per_atom": 0, "magnetic_order": "ferromagnetic"}, "notes_on_the_results": {"notes": ["Within 1.5 eV of the Fermi level the density of states, per eV and atom and averaged over about 0.1 eV, is highest (1.72) at −1.25 eV. Within 1.5 eV of the Fermi level it is lowest (0.20) at +0.75 eV.", "The remaining notes are on the crystal's structure and ground state.", "DFT often gives a metal weak moments that the real one lacks, so this one's may not be real."]}, "run_times": {"this_property": ["Our DFT code, r²SCAN single point with density of states (5 atoms, 9×9×9 k-mesh, 4,352-point k-mesh for the density of states, spin-polarised): 12 s on 16 vCPUs (AMD EPYC)."]}}